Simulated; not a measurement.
{"formula": "Nb3Ir", "space_group": "Pm-3n", "property": "relaxed structure and ground state", "method": {"name": "r²SCAN+D4", "program": "dft", "in_general": "The crystal is relaxed with density functional theory in a plane-wave PAW code, using r²SCAN+D4, with spin. That is r²SCAN, a meta-GGA functional, with the D4 correction for dispersion forces. DFT starts from a learned potential's guess (PET-MAD or PET-OMat) where that lies near the starting structure, and from the starting structure too where the guess goes far. A few collinear magnetic orders are tried wherever a moment survives, and the relaxation keeps the starting symmetry unless such an order lowers it. All this is at 0 K, for perfectly ordered crystals, without zero-point energy, spin–orbit coupling or a Hubbard U. D4 adds an attraction between pairs of atoms, whose strength goes by their elements, their numbers of neighbours and their estimated charges, and a term for triples. For many elements the pairs' strength can change abruptly with the number of neighbours, which put steps of up to 40 meV per atom in the energies of their measured crystals as we scaled the cells. Such steps turned up with Be, Na, Mg, K, Ca, Cr, Mn, Fe, Co, Ni, Rb, Sr, Tc, Ru, Pd, In, Sn, Cs, Ba, Eu, Re, Os, Tl and Pb, though seldom with some of them. Smaller ones, of up to about 7 meV per atom, also turned up with some of the other elements, most often Mo and W."}, "values": {"volume_Å3_per_atom": 16.96, "density_g_per_cm3": 11.53, "formation_energy_eV_per_atom": -0.487, "band_gap_eV": 0.0, "magnetic_order": "none"}, "structure": {"cell": {"a": 5.139}, "sites": [["Nb", "6c", 0.25, 0, 0.5], ["Ir", "2a", 0, 0, 0]], "relaxed_in": "r²SCAN+D4", "starting_structure": "a measured one from the Crystallography Open Database", "before_relaxation": {"space_group": "Pm-3n", "cell": {"a": 5.131}, "sites": [["Nb", "6c", 0.25, 0, 0.5], ["Ir", "2a", 0, 0, 0]]}}, "measured": ["Measured at an unlisted temperature: a = 5.131 Å (Geller et al., Journal of the American Chemical Society 77, 1502, 1955; COD 4124664). The relaxed volume is 0.5% larger."], "notes_on_the_results": {"notes": ["Relaxed Nb₃Ir: space group Pm-3n, 8 atoms in the primitive cell, 16.96 Å³ per atom, 11.53 g/cm³", "Neighbours: Nb has 10 Nb (2 at 2.57 and 8 at 3.15 Å) and 4 Ir at 2.87 Å. Ir has 12 Nb at 2.87 Å [icosahedron].", "Formation energy: −0.487 eV per atom, from bcc Nb (space group Im-3m) and fcc Ir (space group Fm-3m).", "Magnetism: no moments. No lower state came from starting with parallel spins.", "Band gap (r²SCAN+D4): none, so it is a metal. The density of states at the Fermi level, averaged over about 0.1 eV, is 0.54 per eV per atom."]}, "run_times": {"this_calculation": ["r²SCAN+D4 single point, 5 runs (8 atoms): from 7 s (5×5×5 k-mesh, spin-polarised) to 9 s (686 k-points) on 4 vCPUs (Intel Xeon), summing to 40 s.", "r²SCAN+D4 relaxation (8 atoms, 7×7×7 k-mesh, 5 steps): 11 s on 4 vCPUs (Intel Xeon).", "r²SCAN+D4 single point with band energies (8 atoms, 500 k-points, bands at 78 k-points): 25 s on 4 vCPUs (Intel Xeon).", "Together these used 5.1 vCPU-minutes."]}}